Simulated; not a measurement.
{"what": "the C 1s and Si 2p XPS lines at a defect", "defect": "interstitial H", "place": "4.6 Å into the 4H-SiC from interface 1, the Si face, (0001), of 4H-SiC under SiO₂", "stack": "SiO₂ on the polar faces of 4H-SiC", "series": ["XPS lines: interstitial H in a stack of SiO₂ on the polar faces of 4H-SiC, by its depth at interface 1, the Si face, (0001), of 4H-SiC under SiO₂"], "model": "The clean cell has 282 atoms and is 11.1 × 11.1 Å in the plane. It repeats 15 Å of 4H-SiC and 11 Å of amorphous SiO₂, with no vacuum. In the plane the 4H-SiC has r²SCAN's lattice constant (a = 3.078 Å). The film is one small, fully bonded network of about 2.2 g/cm³, which stands in for the glass. Interface 1 has 11 Si–O bonds to the film, with one C adatom on three Si. Interface 2 has eight C–Si and three C–O bonds to the film. The cell is one of 48 networks that were annealed by switching bonds under a model of springs, with eight H atoms on chosen sorts of site. The learned potential PET-MAD relaxed the lowest, and r²SCAN chose among eight for a low energy, a clean gap, a small field in the channel and a usual density. The cell was aged until 47 anneals and pushes with PET-MAD proposed nothing that r²SCAN put 0.01 eV lower. r²SCAN then relaxed its atoms and its period. A real interface has many local structures, and this is only one.", "method": "XPS binding energies by ΔSCF in VASP 6.6.1, with plane waves to 420 eV and PAW potentials, in the screened hybrid HSE06, the meta-GGA r²SCAN and the GGA PBEsol, each self-consistent. A binding energy is the total energy with one core electron taken from one atom, less the ground state's, with the atoms held. The valence electrons relax about the hole. The hole is spherical and has no spin, and the other core electrons are frozen, so there are no multiplets, spin–orbit splittings, satellites or widths. The structures were relaxed beforehand in our DFT code's HSE06. The runs have the one k-point (¼, ¼, ¼). The electron leaves the cell, and the hole's periodic images are removed by this study's own solution of Komsa and Pasquarello's model, with the layers' calculated optical permittivities. That leaves a lone hole at its nearest interface, with the thick layer on each side going on for ever, and with any layer of under 8.5 Å between them as it is. No layer has free carriers. The defect has the lowest form that a search found near its site, from starts that were built by rule or proposed by learned potentials. It's named as it was built, and its bonds show what it became. Only a few of the added and near atoms have a hole. Most near ones were picked for a bond to an added atom or for the largest change of their potential in our DFT code, so they aren't typical. Each charge has the spin that a search for lower electronic states found in our DFT code, and keeps it with the hole. Of the charges that stayed at the defect, those given are up to three that HSE06 has lowest as the Fermi level crosses the gap of 4H-SiC, with the one at its top, and the neutral one of a bare O vacancy. None under −4 was tried, and those over +4 only for some impurities and added protons. The defect's own images are removed by that model too, with static permittivities, and its cell is lined up with the clean stack at the far atoms. The PAW files are C, H, O and Si_GW. VASP's warning from BRMIX comes once, as a charged cell's run starts from neutral atoms' densities, and is harmless there. Where mixing didn't settle, a run went on by direct minimisation, and any error from FEXCP is that first try's.", "known_errors": "Against measurements, this study's HSE06 values (r²SCAN's at metals) were off on average by 0.32 eV (28.4%) in 55 shifts of atoms at interfaces or defects (with the right sign in 50 of the 51 of 0.3 eV or more), 0.33 eV (12.1%) in 16 shifts between layers (with the right sign in 16 of the 16 of 0.3 eV or more) and 0.42 eV (42% of a typical shift of 1 eV) in 38 lines counted from another element's or from a metal's Fermi level. Our marks are 25% with nine right signs in ten for each of the first two groups, and 0.5 eV for the third. By those, the first misses. Without GeO₂'s values, whose miss led us to change Ge's PAW file, the first group was 0.29 eV (26.6%) off, and the first misses. 49 more measured values have no calculated one. A measured peak's assignment to a bonding is itself often inferred, and some were measured on another shell, as Ga's and Ge's 3d. Of the shifts in the first two groups, Si's 36 were 0.20 eV (10.8%) off. As a test of the frozen core, HSE06's shifts between gas molecules were set against all-electron ΔSCF in PySCF: C 1s was, on average over 6 shifts, 0.09 eV (2%) off, mostly too large; Si 2p was, on average over 5 shifts, 0.26 eV (12%) too large. In r²SCAN, a cell of twice the area moved six shifts in three clean stacks by up to 0.04 eV (4% of a shift of 1 eV), and a 4 × 4 mesh of k-points by up to 0.01. A shift between two layers includes this model's interface dipole. Its error can only be judged from the band offsets, which have the functional's own error too. In our DFT code's HSE06 its barrier for holes from 4H-SiC into amorphous SiO₂, at its (0001) face, is 0.64 eV (23%) under the median of 4 laboratories' measurements, which span 1.1 eV. Over this study's defects the size checks average 0.02, 0.03 and 0.07 eV at charges 0, ±1 and ±2 (about 9, 3 and 6% of the initial-state changes), though far-reaching forms have none. At ±3 and ±4, where few have one, the correction for the defect's images averages 0.4 eV (25%). No higher charge has one, so those are the least sure. ", "conventions": "A shift is positive where the binding energy is higher, and counts from a layer's mean line in the clean stack: C 1s and Si 2p from that of the 4H-SiC. A mean line is that of the layer's regular inner atoms, with their mean initial state and the mean screening of up to three of them. A shift's initial-state part is that of the core's Kohn–Sham level in the ground state, and its final-state part is the rest, which comes from how the hole is screened. Each binding energy is calculated as a difference from the same line in a gas, and put on an absolute scale by the measured C 1s at 290.91 eV in CH₄ (as given in Huang, J. Chem. Theory Comput., 20, 7990, 2024) and Si 2p at 107.3 eV in SiH₄ (as given in Ozaki, arXiv:1607.05544, 2016). A shift uses no measured value. The valence edge of 4H-SiC is its bulk's, at the layer's middle in the clean stack, in each functional's own bands, and a crystal's includes spin–orbit coupling. Its distance from this cell's last filled level is our DFT code's, with r²SCAN's for PBEsol. A measurement from the Fermi level is higher by that level's height over the edge. An IAO charge is an atom's charge in our DFT code's intrinsic atomic orbitals, in HSE06, without the hole. Atoms keep their numbers in the clean stack. A depth counts from the plane that divides two layers, which an interface's own atoms can lie on either side of. Interface 1 is the Si face, (0001), of 4H-SiC under SiO₂. Interface 2 is the C face, (000-1), of 4H-SiC under SiO₂. Added atoms follow the last. A change is an atom's binding energy with the defect, less its own in the clean stack. Places in Å count from the defect's centre, with z across the layers. A size check is what a cell of twice the area, relaxed again, would add to a line's initial-state part, going by the potential at that atom in our DFT code's HSE06. The values don't include it.", "mean_lines_of_the_clean_stack": [{"line": "Si 2p", "layer": "4H-SiC", "inner_atoms": 60, "of_which_a_hole_counts_in_the_mean": 1, "shift_eV": "the zero", "Si 2p binding energy from the valence edge of 4H-SiC, eV": {"HSE06": 99.22, "r²SCAN": 99.57, "PBEsol": 99.78}, "standard_deviation_of_their_initial_state_shifts_in_PBEsol_eV": 0.14, "slope_of_the_layer's_initial_state_shifts_along_z_in_PBEsol_eV_per_nm": -0.16, "part of the line that is screening by the other layers, in the continuum model, eV": 0.04}, {"line": "C 1s", "layer": "4H-SiC", "inner_atoms": 60, "of_which_a_hole_counts_in_the_mean": 1, "shift_eV": "the zero", "C 1s binding energy from the valence edge of 4H-SiC, eV": {"HSE06": 281.51, "r²SCAN": 281.81, "PBEsol": 282.26}, "standard_deviation_of_their_initial_state_shifts_in_PBEsol_eV": 0.1, "slope_of_the_layer's_initial_state_shifts_along_z_in_PBEsol_eV_per_nm": -0.16, "part of the line that is screening by the other layers, in the continuum model, eV": 0.04}, {"line": "Si 2p", "layer": "amorphous SiO₂", "inner_atoms": 13, "of_which_a_hole_counts_in_the_mean": 3, "shift_eV": {"HSE06": 2.51, "r²SCAN": 2.57, "PBEsol": 2.38}, "Si 2p binding energy from the valence edge of 4H-SiC, eV": {"HSE06": 101.73, "r²SCAN": 102.15, "PBEsol": 102.16}, "standard_deviation_of_their_initial_state_shifts_in_PBEsol_eV": 0.21, "slope_of_the_layer's_initial_state_shifts_along_z_in_PBEsol_eV_per_nm": 0.25, "part of the line that is screening by the other layers, in the continuum model, eV": -0.19}], "the_same_atoms_in_the_clean_stack": [{"atom": "C125", "place": "3.8 Å into the 4H-SiC from interface 1", "bonds_angstrom": {"Si142": 1.893, "Si147": 1.896, "Si139": 1.897, "Si110": 1.926}, "iao_charge": -1.04, "C 1s shift, eV": {"HSE06": 0.1, "r²SCAN": 0.1, "PBEsol": 0.1}, "parts_of_PBEsol's_shift_eV": {"initial_state": 0.14, "final_state": -0.04}}, {"atom": "Si167", "place": "0.7 Å into the 4H-SiC from interface 1", "bonds_angstrom": {"O238": 1.647, "C162": 1.882, "C151": 1.883, "C154": 1.891}, "iao_charge": 1.26, "Si 2p shift, eV": {"HSE06": 0.51, "r²SCAN": 0.52, "PBEsol": 0.46}, "parts_of_PBEsol's_shift_eV": {"initial_state": 0.15, "final_state": 0.31}}, {"atom": "Si110", "place": "5.7 Å into the 4H-SiC from interface 1", "bonds_angstrom": {"C94": 1.887, "C102": 1.887, "C97": 1.89, "C125": 1.926}, "iao_charge": 1.05, "Si 2p shift, eV": {"HSE06": 0.1, "r²SCAN": 0.1, "PBEsol": 0.1}, "parts_of_PBEsol's_shift_eV": {"initial_state": 0.12, "final_state": -0.02}}], "with_the_defect": [{"charge": "+1", "net_spin_moment_mu_B": 0, "Fermi levels at which our DFT code's HSE06 has it lowest of the charges that stayed at the defect, in eV over the valence edge of 4H-SiC where that layer comes nearest, in a gap of 3.13 eV": [0.0, 1.76], "place": "4.5 Å into the 4H-SiC from interface 1", "new_bonds_angstrom": {"Si110–H283": 1.7, "C125–H283": 1.11}, "broken_bonds_angstrom": {"Si110–C125": 2.56}, "atoms_with_a_hole": [{"atom": "C125", "which": "bonded to the added H", "place": "3.6 Å into the 4H-SiC from interface 1", "bonds_angstrom": {"H283": 1.108, "Si147": 1.895, "Si142": 1.901, "Si139": 1.912}, "iao_charge": -0.91, "C 1s shift, eV": {"HSE06": 1.3, "r²SCAN": 1.28, "PBEsol": 1.14}, "parts_of_PBEsol's_shift_eV": {"initial_state": 1.21, "final_state": -0.07}, "change_eV": {"HSE06": 1.2, "r²SCAN": 1.18, "PBEsol": 1.05}, "parts_of_PBEsol's_change_eV": {"initial_state": 1.07, "final_state": -0.02}, "size_check_eV": 0.04}, {"atom": "Si167", "which": "4.1 Å from the defect's centre", "place": "0.7 Å into the 4H-SiC from interface 1", "bonds_angstrom": {"O238": 1.639, "C151": 1.884, "C162": 1.889, "C154": 1.902}, "iao_charge": 1.27, "Si 2p shift, eV": {"HSE06": 0.89, "r²SCAN": 0.9, "PBEsol": 0.81}, "parts_of_PBEsol's_shift_eV": {"initial_state": 0.51, "final_state": 0.3}, "change_eV": {"HSE06": 0.37, "r²SCAN": 0.37, "PBEsol": 0.35}, "parts_of_PBEsol's_change_eV": {"initial_state": 0.36, "final_state": -0.01}, "size_check_eV": 0.03}, {"atom": "Si110", "which": "bonded to the added H", "place": "6.1 Å into the 4H-SiC from interface 1", "bonds_angstrom": {"H283": 1.701, "C97": 1.804, "C102": 1.816, "C94": 1.833}, "iao_charge": 1.13, "Si 2p shift, eV": {"HSE06": 1.3, "r²SCAN": 1.18, "PBEsol": 1.09}, "parts_of_PBEsol's_shift_eV": {"initial_state": 1.22, "final_state": -0.13}, "change_eV": {"HSE06": 1.2, "r²SCAN": 1.08, "PBEsol": 0.98}, "parts_of_PBEsol's_change_eV": {"initial_state": 1.1, "final_state": -0.12}, "size_check_eV": 0.03}], "near_atoms_angstrom": {"H283": [0.0, 0.0, 0.0], "C125": [0.53, -0.11, 0.97], "Si110": [0.6, -0.12, -1.59], "Si139": [-0.77, 1.2, 1.5], "C94": [-0.7, 1.13, -1.89], "Si147": [0.11, -1.9, 1.42], "C122": [-2.4, 0.65, 0.71], "C102": [0.15, -1.85, -1.89], "Si142": [2.31, 0.42, 1.34], "Si107": [-2.41, 0.64, -1.21], "C131": [-1.56, -2.32, 0.67], "C127": [-0.28, 2.84, 0.7], "C97": [2.31, 0.37, -1.92], "Si116": [-1.56, -2.33, -1.22], "Si112": [-0.27, 2.85, -1.21], "Si136": [-2.85, -1.08, 1.28], "C129": [2.66, 2.08, 0.54], "Si167": [-1.17, -0.62, 3.87]}, "PBEsol's initial-state changes of the near atoms' lines, with no hole, eV": {"C125 1s": 1.07, "Si110 2p": 1.1, "Si139 2p": 0.48, "C94 1s": 0.72, "Si147 2p": 0.38, "C122 1s": 0.46, "C102 1s": 0.68, "Si142 2p": 0.49, "Si107 2p": 0.48, "C131 1s": 0.41, "C127 1s": 0.44, "C97 1s": 0.69, "Si116 2p": 0.45, "Si112 2p": 0.46, "Si136 2p": 0.33, "C129 1s": 0.4}}, {"charge": "−1", "net_spin_moment_mu_B": 0, "Fermi levels at which our DFT code's HSE06 has it lowest of the charges that stayed at the defect, in eV over the valence edge of 4H-SiC where that layer comes nearest, in a gap of 3.13 eV": [1.77, 3.13], "place": "2.5 Å into the 4H-SiC from interface 1", "new_bonds_angstrom": {"Si139–H283": 1.76, "Si147–H283": 1.82, "Si167–H283": 1.72}, "atoms_with_a_hole": [{"atom": "C125", "which": "2.2 Å from the defect's centre", "place": "3.8 Å into the 4H-SiC from interface 1", "bonds_angstrom": {"Si142": 1.861, "Si110": 1.886, "Si147": 1.907, "Si139": 1.914}, "iao_charge": -1.06, "C 1s shift, eV": {"HSE06": -0.65, "r²SCAN": -0.64, "PBEsol": -0.59}, "parts_of_PBEsol's_shift_eV": {"initial_state": -0.55, "final_state": -0.04}, "change_eV": {"HSE06": -0.75, "r²SCAN": -0.74, "PBEsol": -0.68}, "parts_of_PBEsol's_change_eV": {"initial_state": -0.69, "final_state": 0.01}, "size_check_eV": 0.0}, {"atom": "Si167", "which": "bonded to the added H", "place": "0.8 Å into the 4H-SiC from interface 1", "bonds_angstrom": {"O238": 1.691, "H283": 1.72, "C151": 1.897, "C162": 1.9, "C154": 1.907}, "iao_charge": 1.22, "Si 2p shift, eV": {"HSE06": -0.33, "r²SCAN": -0.3, "PBEsol": -0.32}, "parts_of_PBEsol's_shift_eV": {"initial_state": -0.53, "final_state": 0.21}, "change_eV": {"HSE06": -0.84, "r²SCAN": -0.83, "PBEsol": -0.79}, "parts_of_PBEsol's_change_eV": {"initial_state": -0.67, "final_state": -0.12}, "size_check_eV": 0.0}, {"atom": "Si110", "which": "3.6 Å from the defect's centre", "place": "5.7 Å into the 4H-SiC from interface 1", "bonds_angstrom": {"C125": 1.886, "C97": 1.89, "C102": 1.892, "C94": 1.893}, "iao_charge": 1.05, "Si 2p shift, eV": {"HSE06": -0.36, "r²SCAN": -0.36, "PBEsol": -0.33}, "parts_of_PBEsol's_shift_eV": {"initial_state": -0.33, "final_state": 0.0}, "change_eV": {"HSE06": -0.46, "r²SCAN": -0.46, "PBEsol": -0.43}, "parts_of_PBEsol's_change_eV": {"initial_state": -0.44, "final_state": 0.01}, "size_check_eV": -0.01}], "near_atoms_angstrom": {"H283": [0.0, 0.0, 0.0], "Si167": [-0.08, -0.06, 1.72], "Si139": [0.36, 1.61, -0.6], "Si147": [1.18, -1.24, -0.63], "Si136": [-1.73, -0.52, -0.71], "C125": [1.7, 0.46, -1.32], "C151": [-1.82, -0.54, 1.14], "C162": [1.24, -1.35, 1.3], "C122": [-1.35, 1.23, -1.34], "C154": [0.35, 1.77, 1.37], "C131": [-0.49, -1.79, -1.36], "O238": [-0.28, -0.18, 3.39], "Si169": [2.94, -0.78, 1.82], "Si170": [2.11, 2.22, 1.82], "Si142": [3.38, 0.96, -0.7], "Si172": [-2.2, -2.25, 1.75], "Si166": [-3.02, 0.67, 1.86], "Si110": [1.67, 0.45, -3.21]}, "PBEsol's initial-state changes of the near atoms' lines, with no hole, eV": {"Si167 2p": -0.67, "Si139 2p": -0.5, "Si147 2p": -0.49, "Si136 2p": -0.48, "C125 1s": -0.69, "C151 1s": -0.67, "C162 1s": -0.68, "C122 1s": -0.56, "C154 1s": -0.69, "C131 1s": -0.51, "O238 1s": -0.84, "Si169 2p": -0.45, "Si170 2p": -0.46, "Si142 2p": -0.45, "Si172 2p": -0.48, "Si166 2p": -0.48}}], "agreement_of_the_functionals_on_the_changes": {"margin": 0.1, "all methods": {"on_each_atom's_sign": {"agree": 6, "disagree": 0}, "on_each_pair's_order": {"agree": 13, "disagree": 0, "too_close_to_tell": 2}}, "r²SCAN against HSE06": {"on_each_atom's_sign": {"agree": 6, "disagree": 0}, "on_each_pair's_order": {"agree": 13, "disagree": 0, "too_close_to_tell": 2}, "mean_difference": -0.02, "mean_absolute_difference_as_percent_of_the_mean_size": 3.3, "mean_absolute_difference_in_changes_between_atoms_as_percent_of_their_mean_size": 4.4}, "PBEsol against HSE06": {"on_each_atom's_sign": {"agree": 6, "disagree": 0}, "on_each_pair's_order": {"agree": 13, "disagree": 0, "too_close_to_tell": 2}, "mean_difference": -0.04, "mean_absolute_difference_as_percent_of_the_mean_size": 11.2, "mean_absolute_difference_in_changes_between_atoms_as_percent_of_their_mean_size": 12.4}}, "median minutes for one hole on 32 CPUs, with each functional starting from the last one's orbitals": {"PBEsol": 2.6, "r²SCAN": 3.5, "HSE06": 17.2}, "run_times": ["single points of the ground state in VASP, in PBEsol, then r²SCAN, then HSE06, 3 runs (282 to 283 atoms): 1,246 to 2,461 s each on 32 vCPUs (AMD EPYC, Intel Xeon).", "single points with a core hole in VASP, in PBEsol, then r²SCAN, then HSE06, 14 runs (282 to 283 atoms): 1,050 to 1,987 s each on 32 vCPUs (AMD EPYC, Intel Xeon)."]}